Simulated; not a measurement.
{"formula": "Mn3Co3Ga2", "space_group": "Pmmm", "property": "surface energy and work function", "of": {"face": "(0 0 1)", "terminations": ["MnCo, with MnGa at 1.97 Å beneath it as cut", "MnGa, with 2 Co at 1.83 Å beneath it as cut"]}, "method": {"name": "r²SCAN on a slab", "program": "dft", "known_error": "In our r²SCAN tests on four faces of Fe and Ni, work functions were 0.25 to 1.0 eV too low, and Fe's mean surface energy matched measurement; other magnets' are untested."}, "notes": ["The slab was started in the crystal's magnetic order, and no other was tried at the face.", "The surface stress is rough: in our test on one face of a metal, it went from 0.8 to 1.9 N/m with the mesh and the thickness.", "The moments are sizes, for each element's outermost atoms, however deep those lie. Each is within a sphere whose radius is about 0.4 of its atom's shortest bond, so a change in that bond at the face changes the value by that alone.", "The cut breaks 14.9 Co–Ga (2.74 Å), 14.9 Mn–Co (2.65 Å), 14.9 Mn–Ga (2.63 Å) and 14.9 Mn–Mn (2.76 Å) bonds per nm², for the two new faces together.", "The slab's two sides differ, so its energy and stress are their means, and any pair of numbers is in the order of the terminations.", "The slab is bare and stoichiometric. A learned potential (PET-OMat) chose its cut and starting positions, from which r²SCAN relaxed it, with its middle held. A reconstruction may have been missed, and no other thickness was tried.", "The remaining notes are on the crystal's structure and ground state.", "r²SCAN puts the magnetic metals Cr, Fe and Co too low in energy beside many of their compounds, so one that has been made can seem unstable, most of all where that element is among its competing phases.", "r²SCAN can give a metal moments that are too large, or that the real one lacks, and can choose the wrong order.", "r²SCAN's large moments on Mn made several metals' volumes over 5% too large in our tests."], "caution": "The crystal's structure or ground state is in some doubt; see the notes after the results.", "structure": {"cell": {"a": 3.832, "b": 3.508, "c": 7.598}, "sites": [["Mn", "1a", 0, 0, 0], ["Mn", "2s", 0.5, 0, 0.2618], ["Co", "1c", 0, 0, 0.5], ["Co", "1f", 0.5, 0.5, 0], ["Co", "1h", 0.5, 0.5, 0.5], ["Ga", "2r", 0, 0.5, 0.2572]], "relaxed_in": "r²SCAN", "starting_structure": "a calculated one from the Alexandria database", "slab": {"atoms": 16, "thickness_A": 15.2, "surface_cell": {"a": 3.83, "b": 3.51, "gamma": 90.0}}}, "values": {"mean_surface_energy_J_per_m2": 1.76, "work_function_eV": [4.47, 4.58], "mean_tensile_surface_stress_averaged_over_directions_N_per_m": 1.8, "outer_atoms_move_out_from_slab_middle_A": [{"Mn": 0.15, "Co": -0.2}, {"Ga": -0.08, "Mn": -0.04}], "moment_within_spheres_of_topmost_atoms_μB": [{"Mn": 4.03, "Co": 1.76}, {"Mn": 3.67, "Co": 1.66}], "their_moment_within_spheres_in_the_crystal_μB": [{"Mn": 3.58, "Co": 1.79}, {"Mn": 3.43, "Co": 1.79}]}, "ground_state": {"method": "r²SCAN", "program": "dft", "energy_above_hull_meV_per_atom": 41, "magnetic_order": "ferromagnetic", "kind_of_order_is_decided_in_this_method": false}, "notes_on_the_results": {"notes": ["The remaining notes are on the crystal's structure and ground state.", "The crystal's relaxation moved far from the starting structure.", "The magnetic order is undecided, since the lowest states are too close to rank with confidence."]}, "run_times": {"this_property": ["The learned potential PET-OMat, first guess at the structure, which DFT may not use (8 atoms): 7 s on 4 vCPUs (Intel Xeon).", "The learned potential PET-OMat, screening and relaxations of candidate slabs, 3 runs (at most 96 atoms): from 23 s (1 face) to 1.9 min (12 faces) on 16 vCPUs (AMD EPYC), summing to 2.7 min.", "r²SCAN relaxation in a fixed cell (16 atoms, 110 k-points, spin-polarised, cell with vacuum, 5 steps): 2.2 min on 4 vCPUs (AMD EPYC 9R45).", "r²SCAN single point, 5 runs (spin-polarised): from 96 s (8 atoms, 2,176 k-points) to 4.4 min (24 atoms, 120 k-points, cell with vacuum) on 4 vCPUs (Intel Xeon), summing to 15 min.", "r²SCAN single point (24 atoms, 128 k-points, spin-polarised, cell with vacuum): 3.9 min on 16 vCPUs (Intel Xeon).", "r²SCAN relaxation in a fixed cell, 2 runs (24 atoms, spin-polarised, cell with vacuum, 5 steps): 3.0 min (55 k-points) and 4.6 min (50 k-points) on 4 vCPUs.", "Together these used 3.4 vCPU-hours.", "These runs were for 3 cuts of its faces together."]}}